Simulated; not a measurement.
{"formula": "Rb2MnH5", "space_group": "P4/mmm", "property": "lattice thermal conductivity", "of": {"temperature_K": 300}, "method": {"name": "the phonons' Boltzmann equation with three-phonon, four-phonon and isotope scattering but none by spins, and wave-like tunnelling between branches, on forces from r²SCAN", "program": "The DFT code, and phono3py 4.13, with our own scripts for the force constants, the four-phonon rates and the isotopes' scattering", "known_error": "In our test of r²SCAN near 300 K on 7 crystals with such strongly damped phonons, it was typically a factor of 1.4 from the measured value, and mostly too low. None of those was a metal or a magnet, or held hydrogen. Our first tests had four-phonon rates from the quartic constants alone. With this record's method, on r²SCAN's or r²SCAN+rVV10's forces from the DFT code, 68 crystals' conductivities near 300 K lay a median of 12% above their measured values, and missed them by a factor of 1.3 on average. Most of those have no molecular ion."}, "notes": ["The crystal is taken as perfectly ordered, and any mixing of its elements on one kind of site, as in a solid solution, would usually lower the conductivity, and greatly if their masses differ widely.", "The conductivity is a mean over directions, for the perfect lattice as it is at 0 K, whether or not that survives to this temperature.", "The force constants were fitted to the forces in 48 randomly displaced supercells, with Born charges found by perturbation theory with PBEsol+U, on the crystal as relaxed in that, with a U of 3.9 eV on Mn.", "The forces are those of the antiferromagnetic state that was calculated, at 0 K. Heat that the spins carry is left out, and so is their scattering of phonons. That scattering would lower the lattice's part, above all where the spins are disordered. In our test at 300 K, MnF₂, MnO and MnTe, and NiO and Fe₂O₃ with a U, came out at 0.7 to 1.4 times their measured conductivities, but Cr₂O₃ at 3.4 times.", "The strongest bonds set the cubic forces' share, which says little of a loosely held atom.", "The carriers' medians are weighted by the heat that each mode carries, and that of the free path needn't be the product of the other two. These medians follow whichever modes still carry the heat, so more scattering can raise them.", "Branches are counted from the lowest at each wavevector.", "The phonons' mesh has 1,215 wavevectors, and a listed mode's share of the heat is that of all its equivalent wavevectors together. The modes nearest Γ also stand for the longer waves that the mesh misses, so their shares, and those of the lowest frequencies, depend on the mesh. The four-phonon rates are sampled at random, so the lifetime and share of a mode that is scattered mostly that way can be far off.", "Tunnelling between branches is in the conductivity, and is left out of the shares of the heat and of the medians.", "Hydrogen's zero-point motion is large, and its effect on the force constants is left out. In our test, r²SCAN gave LiH 1.5 times its measured conductivity, and NaH 3 times a pressed pellet's.", "The heat capacity and the diffusivity too are the vibrations' alone.", "Wavevectors q are in the reciprocal axes of the conventional cell.", "The remaining notes are on the crystal's structure and ground state.", "r²SCAN can choose the wrong magnetic order, or give one to a crystal that really has none."], "caution": "Some of these results are doubtful; see the notes after them.", "structure": {"cell": {"a": 6.038, "c": 4.01}, "sites": [["Rb", "2e", 0, 0.5, 0.5], ["Mn", "1a", 0, 0, 0], ["H", "1b", 0, 0, 0.5], ["H", "4j", 0.1987, 0.1987, 0]], "relaxed_in": "r²SCAN", "starting_structure": "a calculated one, made by putting other elements into a structure from the Materials Project or the Crystallography Open Database and relaxing it with the learned potential PET-OMat"}, "values": {"conductivity_W_per_m_K": 2.5, "conductivity_by_axis_W_per_m_K": {"a": 2.3, "b": 2.3, "c": 2.9}, "isotopically_pure_conductivity_W_per_m_K": 2.5, "conductivity_in_100_nm_grains_W_per_m_K": 1.9, "conductivity_by_axis_within_one_100_nm_grain_W_per_m_K": {"a": 1.7, "b": 1.7, "c": 2.4}, "frequency_below_which_heat_is_carried_in_100_nm_grains_cm-1": {"50%": 51, "90%": 146}, "percent_of_heat_by_the_lowest_three_branches_in_100_nm_grains": 64, "lattice_thermal_diffusivity_mm2_per_s": 1.9, "isochoric_heat_capacity_MJ_per_m3_K": 1.34, "heat_carriers": {"median_free_path_nm": 15, "median_speed_km_per_s": 1.7, "median_lifetime_ps": 12, "percent_of_heat_capacity_that_carries_half_the_heat": 3.1}, "frequency_below_which_heat_is_carried_cm-1": {"50%": 40, "90%": 136}, "percent_of_heat_by_frequency_cm-1": {"0 to 50": 60, "50 to 100": 27, "100 to 150": 6, "150 to 200": 0, "200 to 250": 0, "250 to 300": 0, "300 to 350": 0, "350 to 400": 0, "400 to 450": 0, "450 to 500": 2, "over 500": 5}, "percent_of_heat_by_branch": {"1": 23, "2": 22, "3": 27, "4": 6, "5": 2, "6": 7, "7 to 24": 13}, "modes_that_carry_the_most_heat": [{"branch": 3, "at": "q = (1/9, 0, 0)", "equivalent_wavevectors": 4, "frequency_cm-1": 22, "speed_km_per_s": 3.3, "lifetime_ps": 52, "percent_of_heat": 4.4}, {"branch": 3, "at": "q = (1/9, 0, 1/15)", "equivalent_wavevectors": 8, "frequency_cm-1": 31, "speed_km_per_s": 3.4, "lifetime_ps": 22, "percent_of_heat": 3.1}, {"branch": 1, "at": "q = (1/9, 0, 0)", "equivalent_wavevectors": 4, "frequency_cm-1": 9, "speed_km_per_s": 1.4, "lifetime_ps": 190, "percent_of_heat": 3.0}, {"branch": 3, "at": "q = (1/9, 1/9, 0)", "equivalent_wavevectors": 4, "frequency_cm-1": 26, "speed_km_per_s": 2.9, "lifetime_ps": 51, "percent_of_heat": 2.8}, {"branch": 2, "at": "q = (1/9, 0, 1/15)", "equivalent_wavevectors": 8, "frequency_cm-1": 19, "speed_km_per_s": 2.1, "lifetime_ps": 45, "percent_of_heat": 2.6}, {"branch": 3, "at": "q = (0, 0, 1/15)", "equivalent_wavevectors": 2, "frequency_cm-1": 22, "speed_km_per_s": 4.0, "lifetime_ps": 46, "percent_of_heat": 2.4}, {"branch": 3, "at": "q = (1/9, 1/9, 1/15)", "equivalent_wavevectors": 8, "frequency_cm-1": 36, "speed_km_per_s": 3.3, "lifetime_ps": 16, "percent_of_heat": 2.0}, {"branch": 1, "at": "q = (1/9, 1/9, 1/15)", "equivalent_wavevectors": 8, "frequency_cm-1": 21, "speed_km_per_s": 2.0, "lifetime_ps": 36, "percent_of_heat": 1.6}], "heat_capacity_weighted_anharmonic_linewidth_percent_of_frequency": 4.5, "that_linewidth_without_four_phonon_scattering_percent": 2.8, "cubic_forces_at_classical_thermal_displacements_percent_of_harmonic": 25, "four_phonon_percent_of_heat_carrying_phonons_scattering": 19, "tunnelling_percent_of_conductivity": 6}, "ground_state": {"method": "r²SCAN", "program": "dft", "energy_above_hull_meV_per_atom": 16, "magnetic_order": "antiferromagnetic"}, "notes_on_the_results": {"notes": ["The isotopes' scattering is by Tamura's formula, with each atom's density of modes from our own sum over 41,666 wavevectors, in place of phono3py's widths.", "The four-phonon rates are our own sum of the golden rule. Beside the quartic constants, their amplitude has the cubic ones in second order, which cancel much of the quartic term where stiff bonds swing. Here four-phonon scattering still gives much of the mean linewidth. Small errors in the fitted constants can spoil that cancellation, so the linewidth may be too high, and the conductivity too low.", "Resonances, which the three-phonon rates already count, are subtracted from the four-phonon ones, and a rate that then falls below zero is set to zero.", "The conductivity would be 27% higher without four-phonon scattering, and 2% lower in the relaxation-time approximation.", "Our own correction for the longest sound waves, which phono3py's mesh samples poorly, gives 10% of the conductivity.", "The grains' walls are taken to scatter every phonon. The conductivity in grains includes 0.16 W/(m K) of tunnelling, which was calculated again with the walls' scattering added to the modes' widths. The values by axis within one grain include tunnelling.", "Tunnelling isn't calculated again for the mean values without four-phonon scattering and with one isotope of each element, but is held at 0.15 W/(m K).", "By the fitted force constants, the lowest optical mode at Γ is 65 cm⁻¹, moving the atoms mostly perpendicular to c, with 86% of its kinetic energy on Rb and 13% on Mn; and the lowest mode of the waves that double the cell, at M, is 16 cm⁻¹, moving the atoms mostly perpendicular to c, with 99% of its kinetic energy on Rb. Under 40 cm⁻¹ the fit can be off by tens of cm⁻¹, and can hide a weak instability. A mode can be low because its atoms are heavy, so these shares needn't show which atom is held most loosely.", "At 300 K its phonons are strongly damped. Heat then also shifts their frequencies, which is left out, and can change the value by a third or more.", "A separate calculation of its harmonic spectrum, by frozen waves, found no imaginary mode at its own wavevectors.", "The remaining notes are on the crystal's structure and ground state.", "Without a U, the gap in r²SCAN of a compound with moments on an open d shell can be several times too narrow."]}, "run_times": {"this_property": ["Drawing of randomly displaced supercells: 1 s on 4 vCPUs (AMD EPYC).", "r²SCAN single point, 52 runs (spin-polarised): from 12 s (48 atoms, 2×2×2 k-mesh) to 51 s (80 atoms, 12 k-points) on 16 vCPUs, summing to 21 min.", "PBEsol+U single point, 6 runs (16 atoms, spin-polarised): from 15 s (36 k-points) to 46 s (256 k-points) on 4 vCPUs (Intel Xeon), summing to 2.4 min.", "PBEsol+U search for the lowest filling of the orbitals, 2 runs (16 atoms, 8 k-points, spin-polarised, light settings): 4 to 8 s each on 4 vCPUs (Intel Xeon).", "PBEsol+U relaxation (16 atoms, 64 k-points, spin-polarised, 6 steps): 9 s on 16 vCPUs (Intel Xeon).", "PBEsol+U single point with band energies, 2 runs (16 atoms, 150 k-points, spin-polarised): 8 s (bands at 25 k-points) and 16 s (bands at 67 k-points) on 16 vCPUs (Intel Xeon).", "PBEsol+U DFPT permittivity and Born charges with their ground state (16 atoms, 150 k-points, further k-points of its own for the field's response, spin-polarised): 37 s on 16 vCPUs (Intel Xeon).", "phono3py and our own script, phonon Boltzmann transport with three-phonon scattering and randomly sampled four-phonon processes, after a fit of force constants to given forces (8 atoms, 1,215 three-phonon q-points): 16 min on 16 vCPUs (Intel Xeon).", "Together these used 10 vCPU-hours."]}}